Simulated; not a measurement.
{"formula": "MgAl2S4", "space_group": "R-3m", "property": "point defect", "of": {"defect": "interstitial S"}, "method": {"name": "r²SCAN+rVV10 supercell at one k-point, searched from several starting structures in PBEsol, corrected for its size, and set against HSE06's band edges", "program": "VASP 6.6.1, with our DFT code for the band edges and the permittivity, and pydefect 0.10.1 for the correction"}, "notes": ["Charges from 0 to −2 were calculated, in a supercell of 49 atoms whose images lie 9.8 Å apart. There, at one mean-value k-point, away from Γ, VASP relaxed eleven defect structures with PBEsol, and then, with r²SCAN+rVV10, the best at each charge that the defect held. A relaxation stops, often at its first step in the second functional, once it is predicted to gain under 4 meV more in the first or 8 meV in the second, and that gain is counted. One that runs out of steps may have up to 50 meV left. The size correction (after Kumagai and Oba) uses a static permittivity of 5.8 to 8.6 by axis.", "Only its likeliest places were calculated, so a lower one may have been missed. Only the nearest neighbours are listed, so longer bonds may be left out. HSE06 often makes so wide a gap too narrow, by a few tenths of an eV or, in the widest, by over 2 eV, so levels may lie further from one edge or both than is given, and one just inside the true gap may be missed. The edges' error also passes into the formation energies of charged states, and of those with a shallow or localised carrier.", "The remaining notes are on the crystal's structure and ground state.", "The gap in r²SCAN+rVV10 is typically 20 to 30% too narrow, by our tests."], "structure": {"cell": {"a": 3.685, "c": 36.643}, "sites": [["Mg", "3a", 0, 0, 0], ["Al", "6c", 0, 0, 0.2369], ["S", "6c", 0, 0, 0.1224], ["S", "6c", 0, 0, 0.2957]], "relaxed_in": "r²SCAN+rVV10", "starting_structure": "a calculated one from the Materials Project"}, "values": {"host_band_gap_eV": 2.98, "stable_charges": [0, -2], "further_charges_may_be_stable": true, "transition_levels": [{"charges": "0/-2", "above_valence_band_eV": 1.88, "below_conduction_band_eV": 1.1}], "formation_energy_with_fermi_level_at_valence_band_top_eV": {"0": 1.67, "-1": 4.08, "-2": 5.44}, "formation_energy_with_fermi_level_in_mid_gap_eV": 1.67, "growth_for_these_energies": {"favours_the_defect": "most", "chemical_potentials_from_elements_at_0_K_eV": {"S": -0.01}, "in_equilibrium_with": ["the phases into which the crystal would decompose, in its place", "solid MgS from the Materials Project", "solid MgS₂ (structure by analogy)"]}, "opposite_growth": {"chemical_potentials_from_elements_at_0_K_eV": {"S": -2.1}, "in_equilibrium_with": ["the phases into which the crystal would decompose, in its place", "elemental Al", "solid Al₂S₃ from the Materials Project"], "adds_to_formation_energy_eV": 2.08}}, "ground_state": {"method": "r²SCAN+rVV10", "program": "our DFT code", "energy_above_hull_meV_per_atom": 38, "magnetic_order": "none"}, "notes_on_the_results": {"notes": ["Aligned by the mean electrostatic potential, HSE06's valence-band top lies 0.43 eV below r²SCAN+rVV10's, and its conduction-band bottom 0.10 eV above r²SCAN+rVV10's, whose gap is 2.45 eV with the supercell's settings. Unless it is said below, a deep level stays put while those edges move, so its depth changes by that edge's shift.", "The level (0/−2) takes more than one electron at once (negative U), and there the charge −1 lies 0.52 eV higher.", "At a charge of −2, it has 3 Al at 2.30 Å and 3 S at 2.76 Å. At a charge of 0, it has 1 S at 2.06 Å and 2 Al at 2.25 to 2.49 Å, and one S atom has moved 1.2 Å away from it.", "These energies put the crystal 10 meV per atom above its competing phases of other formulas, which is within the functional's error, so it is taken as level with them, which narrows the chemical potentials' range or fixes them. From its element at 0 K, whatever else that would form, it costs 0.02 eV less.", "No run was made at a positive charge, since the search stops where PBEsol shows no level of the defect's own for more holes, so such a state isn't ruled out.", "With the Fermi level less than 0.26 eV below the conduction-band bottom its energy is below zero, so it would form until it had pushed the Fermi level back.", "The remaining notes are on the crystal's structure and ground state.", "The crystal lies 38 meV per atom above another structure of this formula, a measured one (COD 1536643) in space group Pnma."], "on_the_method": {"known_error": "This sort of defect wasn't checked systematically, but donors' levels deeper than 0.1 eV were 0.4 eV from measured ones on average, and anion vacancies' 0.6 eV; formation energies were 0.5 eV off for Schottky and Frenkel pairs, nearly all in halides, and a like calculation of neutral oxygen vacancies was 0.8 eV off."}}, "run_times": {"this_property": ["Our DFT code, r²SCAN single point, 2 runs (7 atoms): 4 s (100 k-points) and 5 s (256 k-points) on 4 vCPUs (AMD EPYC).", "Our DFT code, r²SCAN single point with band energies, 2 runs (7 atoms, 100 k-points): 4 s (bands at 19 k-points) and 5 s (bands at 59 k-points) on 4 vCPUs (AMD EPYC).", "Our DFT code, HSE06 single point with band energies (7 atoms, 100 k-points, bands at 2 k-points): 28 s on 16 vCPUs (AMD EPYC).", "Our DFT code, r²SCAN single point with band energies (7 atoms, 128 k-points, bands at 4 k-points): 8 s on 4 vCPUs (AMD EPYC).", "Our DFT code, r²SCAN DFPT Γ-point phonons, permittivity and Born charges with their ground state (7 atoms, 121 k-points, further k-points of its own for the field's response): 15 s on 16 vCPUs (AMD EPYC).", "pydefect, finite-size charge corrections, 6 runs: 2 s each on 4 vCPUs (AMD EPYC), summing to 12 s.", "Its runs, timed or not, include those on the perfect crystal, and any on an element, but not those behind its hull of competing phases."]}}